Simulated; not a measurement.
{"material": "AlN with Cr on 50% of the cation sites, stress-free", "wanted": "its permittivity, stiffness and piezoelectric constants", "series": ["AlN with 24 X on cation sites, in a cell of 48 formula units, stress-free: the element X changes", "AlN with n Cr on cation sites, in a cell of 48 formula units, stress-free: the number n changes"], "method": "Plane-wave PAW DFT in our DFT code, at 0 K, in a neutral periodic cell of 48 formula units, Al24Cr24N48, with a smooth cutoff centred at 570 eV (510 in HSE06). Structures were searched with the learned potential PET-MAD, and relaxed on the forces of r²SCAN+rVV10. The cations are in one fixed quasi-random arrangement. The cell's a and c are relaxed, and it keeps its hexagonal shape. The moments of Cr start high and parallel, and there is no Hubbard U. Values in r²SCAN, PBEsol, LDA and HSE06 are each relaxed again in that functional, on its own lattice. Gaps are between the last filled and the first empty level on four k-points that include Γ, after a search for lower electronic states. Optical permittivities and Born charges are by perturbation theory, on k-points that our DFT code refines. The ions' harmonic response, the stiffness and the Berry phases are by finite differences on the k-point (¼, ¼, ¼), and in HSE06 on those four points.", "definitions": "Permittivities are relative and at fixed strain, stiffnesses are at fixed field, and piezoelectric constants are the proper ones. All are those of one domain, with no part from moving walls, hopping defects or a change of phase. Axis 3 is c, from a cation to the anion that it bonds along c, and the tensors are averaged about it. d33f = e33/C33 and e31f = e31 − e33·C13/C33 are a clamped film's, kt² = e33²/(e33² + ε₀·ε33·C33), and the sound speed is the longitudinal one at open circuit. The effective polar frequency is that at which one vibration with all the Born charges' strength would give the ions' part of the permittivity. The shifts are means along axis 3, for a field or a strain along it, and linearity is tested only there. Coordinations are Hoppe's effective ones.", "known_errors": ["Mean errors of r²SCAN+rVV10 against measurements at room temperature, with marks that were set beforehand: undoped wurtzites' stiffness, 5% on 15 values (mark 10%); undoped wurtzites' piezoelectric constants, 17% on 6 values (mark 20%); undoped wurtzites' static permittivity, 8% on 5 values (mark 15%); AlScN's stiffness, 5% on 14 values (mark 10%) and 8% on 6 changes with doping (mark 50%); AlScN's piezoelectric constants e, 10% on 11 values (mark 20%) and 22% on 2 changes with doping (mark 50%); AlScN's piezoelectric constants d, 13% on 7 values (mark 30%); d33 in wurtzite alloys other than AlScN, 57% on 4 values (mark 30%), which misses; their gain in d33, 37% on 6 changes with doping (mark 50%); AlN alloys' coupling, 36% on 7 values (mark 30%) and 65% on 2 changes with doping (mark 50%), which misses; AlN alloys' sound speed, 6% on 5 values (mark 7%) and 20% on 3 changes with doping (mark 50%); AlN alloys' static permittivity, 19% on 8 values (mark 20%); wurtzites' optical permittivity, 12% on 11 values (mark 10%) and 37% on 5 changes with doping (mark 50%), which misses.", "For AlN and its alloys alone, the sizes were off by these amounts: static permittivity −35 to +15% (9 values); constants e −13 to +24% (14 values); constants d −22 to +28% (9 values); coupling −4 to +94% (7 values); stiffness −16 to +14% (19 values); optical permittivity −6 to −3% (3 values).", "Most alloys' measured values are films' or resonators', and laboratories differ by up to about half, so that error may not all be the method's. Strained films, GaN's piezoelectric constants and hosts other than AlN, GaN and ZnO weren't checked against measurements.", "Against denser k-meshes, in three alloys, the semilocal permittivities, stiffnesses and e33 moved by 0.2% at most, and the shears' e by under 2%.", "In 8 polar cells VASP, along our DFT code's patterns of shifts, differed on average by 12.6% in the ions' part of ε33, 1.2% in e33 and 0.3% in C33.", "In 12 nitride alloys, the standard deviation between two or three quasi-random arrangements was 0 to 8% in e33, 1 to 12% in d33f and 0 to 5% in ε33."], "doubts": ["Some of these results are doubtful; see the notes after them."], "phases": {"wurtzite": {"gap_eV": {"r²SCAN+rVV10": 0.01, "r²SCAN": 0.0, "PBEsol": 0.0, "LDA": 0.0}, "lattice_constants_A": {"r²SCAN+rVV10": [3.263, 4.604], "r²SCAN": [3.247, 4.706], "PBEsol": [3.139, 4.96], "LDA": [3.111, 4.809]}, "no_value": {"r²SCAN+rVV10": "Its gap is under 0.3 eV, so no response was calculated.", "r²SCAN": "Its gap is under 0.3 eV, so no response was calculated.", "PBEsol": "Its gap is under 0.3 eV, so no response was calculated.", "LDA": "Its gap is under 0.3 eV, so no response was calculated.", "HSE06": "It flattened into the non-polar layered structure. It ended with a mean buckling of 0.0 Å, 24 columns flat, and its atoms 0.14 Å rms sideways from their sites."}, "what_explains_them_in_r²SCAN+rVV10": {"c_over_a": 1.411, "mean_u": 0.4209, "least_and_most_buckling_of_a_column_A": [0.31, 0.42], "volume_per_cation_site_A3": 21.22, "density_g_per_cm3": 4.186, "by_element": {"Al": {"coordination": 4.0, "bond_A": 1.886, "bader_charge_e": 2.5}, "Cr": {"coordination": 4.1, "bond_A": 1.973, "bader_charge_e": 1.55}, "N": {"coordination": 4.0, "bond_A": 1.923, "bader_charge_e": -2.03}}, "largest_shear_stress_that_the_held_shape_leaves_GPa": 0.9, "moment_muB": 72.0}}}, "r²SCAN+rVV10_structure_of_the_wurtzite_phase": {"cell_A": [[9.788, 0.0, 0.0], [0.0, 11.302, 0.0], [0.0, 0.0, 9.209]], "fractional_positions": {"Al": "0.9975 0.0052 0.0050; 0.1695 0.2436 0.0108; 0.9964 0.0093 0.5027; 0.1602 0.2526 0.4998; 0.9976 0.1761 0.7609; 0.1577 0.4126 0.7631; 0.9926 0.6740 0.2575; 0.9949 0.5002 0.5076; 0.9956 0.6654 0.7486; 0.3411 0.1653 0.2686; 0.4995 0.4059 0.2661; 0.5065 0.2442 0.5175; 0.5108 0.9218 0.2549; 0.5082 0.9148 0.7478; 0.8393 0.2545 0.0115; 0.6726 0.0070 0.5150; 0.8325 0.2530 0.4964; 0.6759 0.1706 0.7665; 0.8310 0.4166 0.7606; 0.6622 0.4925 0.0093; 0.8308 0.9168 0.2625; 0.6713 0.5000 0.5000; 0.8279 0.7481 0.5107; 0.6674 0.6606 0.7634", "Cr": "0.0019 0.1675 0.2424; 0.1563 0.4149 0.2357; 0.0017 0.5099 0.9926; 0.1674 0.7524 0.0010; 0.1667 0.9222 0.2453; 0.1691 0.7518 0.4933; 0.1648 0.9166 0.7461; 0.3365 0.0008 0.9978; 0.4934 0.2454 0.9820; 0.3343 0.9861 0.4929; 0.3251 0.1616 0.7305; 0.4978 0.4204 0.7342; 0.3371 0.4933 0.0000; 0.4948 0.7502 0.9989; 0.3354 0.6622 0.2464; 0.3229 0.4956 0.4940; 0.5031 0.7499 0.4944; 0.3359 0.6632 0.7437; 0.6709 0.9982 0.9856; 0.6665 0.1664 0.2340; 0.8367 0.4208 0.2412; 0.8314 0.7579 0.9900; 0.6646 0.6641 0.2344; 0.8469 0.9182 0.7369", "N": "0.9883 0.9978 0.2097; 0.1808 0.2391 0.2144; 0.9967 0.1698 0.4525; 0.1504 0.4149 0.4489; 0.0070 0.0192 0.7076; 0.1511 0.2581 0.7044; 0.0000 0.1707 0.9702; 0.1657 0.4054 0.9716; 0.9953 0.5161 0.2004; 0.1601 0.7500 0.2145; 0.9896 0.6646 0.4632; 0.1506 0.9217 0.4574; 0.9967 0.4989 0.7195; 0.1583 0.7451 0.7054; 0.9980 0.6773 0.9552; 0.1613 0.9247 0.9631; 0.3496 0.0047 0.2170; 0.4935 0.2485 0.2013; 0.3346 0.1723 0.4766; 0.5068 0.4086 0.4743; 0.3427 0.9887 0.7053; 0.5082 0.2434 0.7250; 0.3195 0.1626 0.9434; 0.5029 0.4165 0.9464; 0.3391 0.4876 0.2139; 0.4989 0.7596 0.2104; 0.3376 0.6615 0.4594; 0.5222 0.9193 0.4606; 0.3152 0.4915 0.7061; 0.5149 0.7514 0.7098; 0.3327 0.6613 0.9600; 0.5003 0.9148 0.9556; 0.6727 0.9952 0.1995; 0.8348 0.2525 0.2159; 0.6682 0.1669 0.4543; 0.8344 0.4179 0.4550; 0.6655 0.0090 0.7217; 0.8331 0.2541 0.7078; 0.6817 0.1722 0.9728; 0.8277 0.4151 0.9682; 0.6561 0.4886 0.2139; 0.8356 0.7587 0.2039; 0.6715 0.6634 0.4491; 0.8336 0.9175 0.4733; 0.6774 0.5031 0.7063; 0.8279 0.7387 0.7168; 0.6626 0.6561 0.9729; 0.8433 0.9232 0.9460"}}, "notes_on_the_results": {"doubts": ["In the wurtzite phase our DFT code warned of changed_order, lost_moment and unconfirmed_state."]}, "run_times": ["one phase's search with PET-MAD, and its r²SCAN+rVV10 relaxations in our DFT code (96 atoms): 1,098 s on 4 vCPUs (AMD EPYC).", "one phase's search with PET-MAD, and its r²SCAN+rVV10 relaxations in our DFT code (96 atoms): 589 s on 8 vCPUs (AMD EPYC).", "r²SCAN+rVV10 relaxations and responses to fields and strains, for 1 phase, in our DFT code (96 atoms): 24 s on one H200.", "the phases relaxed again in r²SCAN, in our DFT code, with steps from PET-MAD (96 atoms): 468 s on 4 vCPUs (AMD EPYC).", "r²SCAN relaxations and responses to fields and strains, for 1 phase, in our DFT code (96 atoms): 21 s on one H200.", "the phases relaxed again in PBEsol, in our DFT code, with steps from PET-MAD (96 atoms): 477 s on 4 vCPUs (AMD EPYC).", "PBEsol relaxations and responses to fields and strains, for 1 phase, in our DFT code (96 atoms): 14 s on one H200.", "the phases relaxed again in LDA, in our DFT code, with steps from PET-MAD (96 atoms): 1,322 s on 4 vCPUs (AMD EPYC).", "LDA relaxations and responses to fields and strains, for 1 phase, in our DFT code (96 atoms): 25 s on one H100.", "HSE06 relaxations and responses to fields and strains, for 1 phase, in our DFT code (96 atoms): 1,017 s on one H100."]}